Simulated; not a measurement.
{"formula": "Ba2Co(AsO4)2", "space_group": "P-1", "property": "lattice thermal conductivity", "of": {"temperature_K": 300}, "method": {"name": "the phonons' Boltzmann equation with three-phonon, four-phonon and isotope scattering but none by spins, and wave-like tunnelling between branches, on forces from r²SCAN+U", "program": "The DFT code, phono3py 4.13 and FourPhonon 1.3, with our own scripts for the force constants", "known_error": "In our test of r²SCAN near 300 K on 44 crystals that are bonded in three dimensions, it lay typically 13% above single crystals' measured values and 50% above polycrystals', and one in ten was off by a factor of 2. None of those was a metal or a magnet, or held hydrogen."}, "notes": ["The crystal is taken as perfectly ordered, and any mixing of its elements on one kind of site, as in a solid solution, would usually lower the conductivity, and greatly if their masses differ widely.", "The conductivity is a mean over directions, for the perfect lattice as it is at 0 K, whether or not that survives to this temperature.", "The force constants were fitted to the forces in 70 randomly displaced supercells, with Born charges found by perturbation theory with PBEsol+U, on the crystal as relaxed in that, with a U of 3.32 eV on Co.", "The forces are those of the antiferromagnetic state that was calculated, at 0 K. Heat that the spins carry is left out, and so is their scattering of phonons. That scattering would lower the lattice's part, above all where the spins are disordered. In our test at 300 K, MnF₂, MnO and MnTe, and NiO and Fe₂O₃ with a U, came out at 0.7 to 1.4 times their measured conductivities, but Cr₂O₃ at 3.4 times.", "The strongest bonds set the cubic forces' share, which says little of a loosely held atom.", "The carriers' medians are weighted by the heat that each mode carries, and that of the free path needn't be the product of the other two. These medians follow whichever modes still carry the heat, so more scattering can raise them.", "Branches are counted from the lowest at each wavevector.", "The phonons' mesh has 693 wavevectors, and a listed mode's share of the heat is that of all its equivalent wavevectors together. The modes nearest Γ also stand for the longer waves that the mesh misses, so their shares, and those of the lowest frequencies, depend on the mesh.", "Tunnelling between branches is in the conductivity, and is left out of the shares of the heat and of the medians.", "An element's sites are numbered in the order in which the structure lists them.", "The heat capacity and the diffusivity too are the vibrations' alone.", "Wavevectors q are in the reciprocal axes of the conventional cell.", "The remaining notes are on the crystal's structure and ground state.", "In our tests on oxides, the gap in r²SCAN with a U missed measured ones by 0.5 eV on average, and was about as often too wide as too narrow.", "r²SCAN+U can choose the wrong magnetic order, or give one to a crystal that really has none."], "caution": "The crystal's structure or ground state is in some doubt; see the notes after the results.", "values": {"conductivity_W_per_m_K": 2.0, "conductivity_by_axis_W_per_m_K": {"a": 2.4, "b": 1.8, "c": 1.7}, "principal_conductivities_W_per_m_K": [1.4, 2.0, 2.7], "isotopically_pure_conductivity_W_per_m_K": 2.0, "conductivity_in_100_nm_grains_W_per_m_K": 1.6, "conductivity_by_axis_within_one_100_nm_grain_W_per_m_K": {"a": 1.9, "b": 1.4, "c": 1.2}, "frequency_below_which_heat_is_carried_in_100_nm_grains_cm-1": {"50%": 52, "90%": 183}, "percent_of_heat_by_the_lowest_three_branches_in_100_nm_grains": 64, "lattice_thermal_diffusivity_mm2_per_s": 1.0, "isochoric_heat_capacity_MJ_per_m3_K": 1.94, "heat_carriers": {"median_free_path_nm": 19, "median_speed_km_per_s": 2.2, "median_lifetime_ps": 7.3, "percent_of_heat_capacity_that_carries_half_the_heat": 0.83}, "frequency_below_which_heat_is_carried_cm-1": {"50%": 43, "90%": 136}, "percent_of_heat_by_frequency_cm-1": {"0 to 50": 59, "50 to 100": 25, "100 to 150": 6, "150 to 200": 2, "200 to 250": 1, "250 to 300": 0, "300 to 350": 0, "350 to 400": 1, "over 400": 5}, "percent_of_heat_by_branch": {"1": 25, "2": 26, "3": 22, "4": 4, "5": 4, "6": 2, "7 to 39": 16}, "modes_that_carry_the_most_heat": [{"branch": 1, "at": "q = (0, 1/9, 0)", "equivalent_wavevectors": 2, "frequency_cm-1": 13, "speed_km_per_s": 2.4, "lifetime_ps": 86, "percent_of_heat": 3.1}, {"branch": 2, "at": "q = (0, 0, 1/7)", "equivalent_wavevectors": 2, "frequency_cm-1": 13, "speed_km_per_s": 2.1, "lifetime_ps": 120, "percent_of_heat": 2.8}, {"branch": 3, "at": "q = (1/11, 0, 0)", "equivalent_wavevectors": 2, "frequency_cm-1": 31, "speed_km_per_s": 4.8, "lifetime_ps": 20, "percent_of_heat": 2.7}, {"branch": 3, "at": "q = (0, 0, 1/7)", "equivalent_wavevectors": 2, "frequency_cm-1": 31, "speed_km_per_s": 5.0, "lifetime_ps": 19, "percent_of_heat": 2.6}, {"branch": 3, "at": "q = (0, 1/9, 0)", "equivalent_wavevectors": 2, "frequency_cm-1": 29, "speed_km_per_s": 4.4, "lifetime_ps": 19, "percent_of_heat": 2.2}, {"branch": 1, "at": "q = (0, 0, 1/7)", "equivalent_wavevectors": 2, "frequency_cm-1": 10, "speed_km_per_s": 1.6, "lifetime_ps": 120, "percent_of_heat": 1.7}, {"branch": 3, "at": "q = (1/11, 0, 1/7)", "equivalent_wavevectors": 2, "frequency_cm-1": 35, "speed_km_per_s": 4.1, "lifetime_ps": 18, "percent_of_heat": 1.5}, {"branch": 3, "at": "q = (1/11, 0, −1/7)", "equivalent_wavevectors": 2, "frequency_cm-1": 43, "speed_km_per_s": 4.5, "lifetime_ps": 15, "percent_of_heat": 1.4}], "heat_capacity_weighted_anharmonic_linewidth_percent_of_frequency": 3.5, "cubic_forces_at_classical_thermal_displacements_percent_of_harmonic": 16, "four_phonon_percent_of_heat_carrying_phonons_scattering": 11, "tunnelling_percent_of_conductivity": 11}, "structure": {"cell": {"a": 4.861, "b": 5.601, "c": 7.959, "alpha": 92.07, "beta": 85.92, "gamma": 82.98}, "sites": [["Ba", "2i", 0.2026, 0.3933, 0.7264], ["Co", "1a", 0, 0, 0], ["As", "2i", 0.3593, 0.1503, 0.2229], ["O", "2i", 0.2038, 0.2891, 0.0597], ["O", "2i", 0.2548, 0.8726, 0.2163], ["O", "2i", 0.2625, 0.3307, 0.3955], ["O", "2i", 0.2888, 0.8769, 0.8018]], "relaxed_in": "r²SCAN+U (U = 2.3 eV on Co)", "starting_structure": "a calculated one from the Open Quantum Materials Database"}, "ground_state": {"method": "r²SCAN+U", "program": "dft", "energy_above_hull_meV_per_atom": 37, "magnetic_order": "antiferromagnetic"}, "notes_on_the_results": {"notes": ["The direction of the lowest principal value lies 43° from c.", "The conductivity would be 13% higher without four-phonon scattering, and unchanged in the relaxation-time approximation.", "Our own correction for the longest sound waves, which phono3py's mesh samples poorly, gives 13% of the conductivity.", "The grains' walls are taken to scatter every phonon. The conductivity in grains includes 0.22 W/(m K) of tunnelling, which was calculated again with the walls' scattering added to the modes' widths. The values by axis within one grain include tunnelling.", "Tunnelling isn't calculated again for the mean values without four-phonon scattering and with one isotope of each element, but is held at 0.22 W/(m K).", "By the fitted force constants, the lowest optical mode at Γ is 59 cm⁻¹, with 53% of its kinetic energy on Ba, 25% on As and 21% on O (11% on O3); and the lowest mode of the waves that double the cell, at q = (0, 0, 1/2), is 25 cm⁻¹, moving the atoms mostly along b, with 49% of its kinetic energy on Ba, 22% on As, 19% on O and 10% on Co. Under 40 cm⁻¹ the fit can be off by tens of cm⁻¹, and can hide a weak instability. A mode can be low because its atoms are heavy, so these shares needn't show which atom is held most loosely.", "A separate calculation of its harmonic spectrum, by frozen waves, found no imaginary mode at its own wavevectors.", "The remaining notes are on the crystal's structure and ground state.", "The crystal's relaxation moved far from the starting structure."]}, "run_times": {"this_property": ["Drawing of randomly displaced supercells: 3 s on 4 vCPUs (AMD EPYC).", "r²SCAN+U single point, 74 runs (spin-polarised): from 33 s (78 atoms, 4 k-points) to 3.2 min (130 atoms, 4 k-points) on 16 vCPUs, summing to 85 min.", "PBEsol+U single point, 3 runs (26 atoms, spin-polarised): from 13 s (30 k-points) to 32 s (96 k-points) on 16 vCPUs (AMD EPYC), summing to 60 s.", "PBEsol+U search for the lowest filling of the orbitals (26 atoms, 8 k-points, spin-polarised, light settings): 51 s on 4 vCPUs (AMD EPYC).", "PBEsol+U relaxation (26 atoms, 30 k-points, spin-polarised, 6 steps): 27 s on 16 vCPUs (AMD EPYC).", "PBEsol+U single point with band energies, 2 runs (26 atoms, 96 k-points, spin-polarised): 36 s (bands at 52 k-points) and 53 s (bands at 104 k-points) on 16 vCPUs (AMD EPYC).", "PBEsol+U DFPT permittivity and Born charges with their ground state (26 atoms, 45 k-points, further k-points of its own for the field's response, spin-polarised): 94 s on 16 vCPUs (AMD EPYC).", "phono3py and FourPhonon, phonon Boltzmann transport with three-phonon scattering and randomly sampled four-phonon processes, after a fit of force constants to given forces (13 atoms, 693 three-phonon q-points): 7.9 min on 16 vCPUs (AMD EPYC).", "Together these used 26 vCPU-hours."]}}